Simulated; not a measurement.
{"formula": "TiSn7O16", "space_group": "Immm", "property": "Seebeck coefficient against doping and temperature", "of": {"carriers": "electrons"}, "method": {"name": "Boltzmann equation at a constant relaxation time, on HSE06's bands with spin–orbit coupling, as our own script fitted them to its levels and r²SCAN's", "program": "The DFT code and BoltzTraP2 26.3.1"}, "notes": ["BoltzTraP2 interpolated the bands from 84 k-points that symmetry leaves distinct, and misses further points near the edges by about 2 meV.", "Each mass is that of one parabolic band with as many electrons and the same conductivity or Seebeck coefficient.", "The values without an axis are for grains of all orientations side by side.", "While one sign of carrier conducts, the coefficient depends on how the relaxation time changes with energy, and not on its length. The second set of values has scattering in proportion to the density of states, which in doped crystals missed measurements by more, nearly always falling short, and sometimes had the wrong sign.", "Doping only moves the Fermi level in the static crystal's bands, which is crude at 10²¹ per cm³. Phonon drag and polarons are left out, and whether the crystal can be so doped or so heated isn't calculated.", "The remaining notes are on the crystal's structure and ground state.", "The gap in r²SCAN is typically 20 to 30% too narrow, by our tests."], "caution": "Some of these results are doubtful; see the notes after them.", "values": {"net_doping_per_cm3": [1e+18, 1e+19, 1e+20, 1e+21], "seebeck_coefficient_microvolt_per_K": {"300 K": [-328, -146, -49, null], "600 K": [-421, -230, -88, null], "900 K": [-480, -286, -120, null]}, "seebeck_coefficient_with_scattering_by_density_of_states_microvolt_per_K": {"300 K": [-281, -108, -40, null], "600 K": [-370, -183, -69, null], "900 K": [-428, -237, -89, null]}, "seebeck_coefficient_by_axis_microvolt_per_K": {"a": {"300 K": [-328, -147, -48, null], "600 K": [-421, -230, -89, null], "900 K": [-480, -287, -122, null]}, "b": {"300 K": [-328, -146, -50, null], "600 K": [-421, -231, -88, null], "900 K": [-480, -286, -118, null]}, "c": {"300 K": [-329, -146, -48, null], "600 K": [-421, -230, -87, null], "900 K": [-479, -285, -118, null]}}, "conductivity_over_relaxation_time_1e18_per_ohm_m_s": {"300 K": [0.1, 0.98, 9.1, null], "600 K": [0.096, 0.95, 9.4, null], "900 K": [0.094, 0.93, 9.2, null]}, "conductivity_over_relaxation_time_by_axis_1e18_per_ohm_m_s": {"a": {"300 K": [0.096, 0.94, 8.6, null], "600 K": [0.092, 0.91, 8.9, null], "900 K": [0.09, 0.89, 8.9, null]}, "b": {"300 K": [0.092, 0.9, 8.5, null], "600 K": [0.088, 0.87, 8.7, null], "900 K": [0.086, 0.86, 8.5, null]}, "c": {"300 K": [0.11, 1.1, 10, null], "600 K": [0.11, 1.1, 10, null], "900 K": [0.11, 1.0, 10, null]}}, "fermi_level_above_the_conduction_band_bottom_eV": {"300 K": [-0.03, 0.05, 0.26, null], "600 K": [-0.12, 0.01, 0.25, null], "900 K": [-0.23, -0.04, 0.24, null]}, "conductivity_mass_in_electron_masses": {"300 K": [0.28, 0.29, 0.31, null], "600 K": [0.29, 0.3, 0.3, null], "900 K": [0.3, 0.3, 0.31, null]}, "seebeck_mass_in_electron_masses": {"300 K": [0.28, 0.27, 0.35, null], "600 K": [0.28, 0.29, 0.33, null], "900 K": [0.3, 0.3, 0.32, null]}, "highest_power_factor_over_relaxation_time_1e10_W_per_m_K2_s": {"300 K": 2.2, "600 K": 7.2, "900 K": 13}, "doping_at_that_power_factor_per_cm3": {"300 K": 1e+20, "600 K": 1e+20, "900 K": 9e+19}, "seebeck_coefficient_at_that_power_factor_microvolt_per_K": {"300 K": -45, "600 K": -90, "900 K": -124}, "with_a_coefficient_of_at_least_100_microvolt_per_K": {"highest_power_factor_over_relaxation_time_1e10_W_per_m_K2_s": {"300 K": 2.1, "600 K": 7.1}, "doping_at_that_power_factor_per_cm3": {"300 K": 1e+19, "600 K": 8e+19}, "seebeck_coefficient_at_that_power_factor_microvolt_per_K": {"300 K": -139, "600 K": -101}}, "gap_of_these_bands_eV": 3.39}, "structure": {"cell": {"a": 6.7, "b": 6.708, "c": 12.692}, "sites": [["Ti", "2a", 0, 0, 0], ["Sn", "2c", 0.5, 0.5, 0], ["Sn", "4i", 0, 0, 0.2474], ["Sn", "4j", 0.5, 0, 0.1236], ["Sn", "4j", 0.5, 0, 0.3757], ["O", "4e", 0.2988, 0, 0], ["O", "4f", 0.1955, 0.5, 0], ["O", "8l", 0, 0.1904, 0.1189], ["O", "8l", 0, 0.1944, 0.374], ["O", "8m", 0.3058, 0, 0.2499]], "relaxed_in": "r²SCAN", "starting_structure": "an ordered model of a disordered alloy, made by putting other elements into a structure from the Materials Project or the Crystallography Open Database and relaxing it with the learned potential PET-OMat"}, "ground_state": {"method": "r²SCAN", "program": "dft", "energy_above_hull_meV_per_atom": 15, "magnetic_order": "none"}, "notes_on_the_results": {"notes": ["The bands are r²SCAN's, corrected by a fit to HSE06's own levels at 36 k-points. Near the edges the fit misses a point that is left out of it by about 6 meV, on average.", "The bands have a gap of 3.39 eV, against a gap of 2.33 eV in r²SCAN with spin–orbit coupling.", "Within 0.3 eV of their bottom, the conduction bands have minima at Γ (one valley).", "A null Seebeck coefficient at one doping is where the Fermi level would lie over 0.5 eV beyond the gap, which wasn't calculated.", "The highest power factor is sought among the dopings of 10¹⁷ to 10²¹ per cm³ that give the coefficient the carriers' own sign, and leave the Fermi level within 0.5 eV of the gap. At 300 and 600 K its coefficient is under 100 μV/K in size, so the carriers' own conduction of heat would leave a poor thermoelectric."], "on_the_method": {"known_error": "In our only tests with gaps over 1 eV in r²SCAN, on three oxides and TiCoSb, whose gaps reach 2.2 eV, it fell short of all 14 measured coefficients, typically by a third."}}, "run_times": {"this_property": ["r²SCAN+SOC single point with band energies, 4 runs (24 atoms, 32 k-points): from 14 s (bands at 6 k-points) to 43 s (bands at 61 k-points) on 16 vCPUs (AMD EPYC), summing to 1.7 min.", "Gaussian-process model of a hybrid's correction to the bands, 3 runs: 1 to 2 s each on 4 vCPUs (AMD EPYC), summing to 4 s.", "HSE06+SOC single point with band energies, 4 runs (24 atoms, 16 k-points, light settings): from 94 s (bands at 6 k-points) to 1.9 min (bands at 9 k-points) on 32 vCPUs (AMD EPYC), summing to 6.8 min.", "BoltzTraP2, band interpolation and Boltzmann transport (24 atoms, 16 bands, 84 irreducible k-points): 7 s on 4 vCPUs (AMD EPYC).", "BoltzTraP2, band interpolation and search for valleys (24 atoms, 16 bands, 84 irreducible k-points): 3 s on 4 vCPUs (AMD EPYC).", "Together these used 4.1 vCPU-hours."]}}